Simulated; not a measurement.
{"formula": "KZnInCl4", "space_group": "P2_1/m", "property": "relaxed structure and formation energy", "method": {"name": "r²SCAN+rVV10", "program": "dft"}, "notes": ["A learned potential took the relaxation's first steps, and DFT finished it. No distortion of lower symmetry was looked for, except any that an order of spins or orbitals brings, so the crystal may be unstable against one.", "The hull is built from a list of measured and predicted phases of these elements, in the same method. Most of those were relaxed by a learned potential and then loosely by DFT, which in a few left the potential's cell as it was.", "A label such as Cl1 counts that element's sites, in the structure's order.", "The formation energy is relative to bcc K, hcp Zn, fcc In and Cl₂ molecules.", "Our list of phases has no other structure of this formula, so none was compared.", "The gap of a halide in r²SCAN+rVV10 is typically 25 to 35% too narrow, by our tests."], "structure": {"cell": {"a": 6.607, "b": 6.912, "c": 8.938, "beta": 109.85}, "sites": [["K", "2e", 0.198, 0.25, 0.0321], ["Zn", "2e", 0.7996, 0.25, 0.2195], ["In", "2e", 0.2981, 0.25, 0.5766], ["Cl", "2e", 0.5709, 0.25, 0.3549], ["Cl", "2e", 0.6349, 0.25, 0.9522], ["Cl", "4f", -0.028, 0.495, 0.718]], "relaxed_in": "r²SCAN+rVV10", "before_relaxation": {"source": "a calculated one from the Alexandria database", "space_group": "P2_1/m", "cell": {"a": 7.229, "b": 7.167, "c": 8.784, "beta": 108.25}, "sites": [["K", "2e", 0.2184, 0.25, 0.055], ["Zn", "2e", 0.7701, 0.25, 0.2016], ["In", "2e", 0.2685, 0.25, 0.5732], ["Cl", "2e", 0.5803, 0.25, 0.3646], ["Cl", "2e", 0.5961, 0.25, 0.9354], ["Cl", "4f", 0.0168, 0.5015, 0.7423]]}}, "values": {"formation_energy_eV_per_atom": -1.568, "energy_above_hull_meV_per_atom": 10, "cohesive_energy_eV_per_atom": 3.07, "band_gap_eV": 3.84, "gap_is_direct": false, "least_direct_gap_eV": 4.12, "density_g_per_cm3": 3.12, "volume_Å3_per_atom": 27.43, "magnetic_order": "none", "dimensions_of_bonding": 3, "is_polar": false, "nearest_neighbours_Å": {"Zn–Cl": 2.23, "K–Cl": 3.09, "In–Cl": 3.1}, "neighbours": {"K": "9 Cl at 3.09 to 3.62 Å and 1 Zn at 3.57 Å", "Zn": "4 Cl (1 at 2.23 and 3 at 2.26 Å) [ZnCl₄ tetrahedron, angles 102 to 114°]", "In": "8 Cl at 3.10 to 3.56 Å", "Cl1": "1 Zn at 2.23 Å, 1 K at 3.09 Å and 3 In (1 at 3.10 and 2 at 3.56 Å)", "Cl2": "1 Zn at 2.26 Å, 4 K (1 at 3.20, 1 at 3.54 and 2 at 3.62 Å) and 1 In at 3.34 Å", "Cl3": "1 Zn at 2.26 Å, 2 In at 3.17 and 3.31 Å and 2 K at 3.18 and 3.33 Å"}, "shortest_distances_of_other_pairs_Å": {"Zn–In": 3.73}, "lowest_mixture_of_other_formulas": [{"formula": "KInCl3", "space_group": "P-3", "share_of_atoms": 0.357, "formation_energy_eV_per_atom": -1.758, "structure_is_by_analogy": true}, {"formula": "ZnCl2", "space_group": "P4_2/nmc", "share_of_atoms": 0.321, "formation_energy_eV_per_atom": -1.424, "structure_is_from": "the Materials Project"}, {"formula": "K2ZnCl4", "space_group": "Pna2_1", "share_of_atoms": 0.25, "formation_energy_eV_per_atom": -1.967}, {"formula": "In", "share_of_atoms": 0.071}], "energy_above_that_mixture_meV_per_atom": 10}, "notes_on_the_results": {"notes": ["Through its 4 Cl, Zn shares edges with 3 In, and corners with 2 In. Through its 8 Cl, In shares edges with 3 Zn and 4 In, and corners with 2 Zn and 2 In. That count leaves out K.", "No moments survive from a start with parallel spins.", "The band gap is indirect, from the zone-boundary point k = (0, 0.5, 0.5) to the zone-boundary point k = (0, 0, 0.5). The least direct gap lies at a point near k = (0, 0.37, 0.5). Here k is in the reciprocal axes of the conventional cell."], "on_the_method": {"known_error": "On compounds with a large volume per atom in our tests, it missed measured formation enthalpies by 0.06 eV per atom and volumes by 1.7% on average. Its competing phases and elements may have used any of our builds. Put on one zero, their energies agreed within 0.13 meV per atom in nine of ten, but about one magnetic run in fifty ended in another state."}}, "run_times": {"relaxation_and_ground_state": ["The learned potential PET-MAD, first guess at the structure, which DFT may not use (14 atoms): 13 s on 4 vCPUs (AMD EPYC).", "r²SCAN+rVV10 single point (14 atoms, 24 k-points, spin-polarised): 28 s on 4 vCPUs (Intel Xeon).", "r²SCAN+rVV10 relaxation, 3 runs (14 atoms): from 7 s (24 k-points, 2 steps) to 29 s (24 k-points, 8 steps) on 16 vCPUs (Intel Xeon), summing to 48 s.", "r²SCAN+rVV10 single point with band energies, 2 runs (14 atoms, 24 k-points): 15 s (bands at 47 k-points) and 25 s (bands at 86 k-points) on 16 vCPUs (Intel Xeon).", "r²SCAN+rVV10 single point with band energies (14 atoms, 24 k-points, bands at 10 k-points): 22 s on 4 vCPUs (Intel Xeon).", "Together these used 28 vCPU-minutes."]}}